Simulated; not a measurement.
{"formula": "Sr2Pt4GaSn3", "space_group": "P-4m2", "property": "optical response and colour of a metal", "method": {"name": "r²SCAN", "program": "dft", "known_error": "In our tests on 21 metals, its reflectance near 633 nm missed the measured one by 4 percentage points in the median, but by 19 to 28 in copper, TiN and AuAl₂, and in an earlier test by 38 in VN."}, "notes": ["The spectrum is that of independent particles, without local fields or spin–orbit coupling. The free electrons' damping isn't calculated, but taken as 0.1 eV. The transitions between bands are smeared by 0.1 eV, and their lifetimes, which would smooth peaks and dips, are left out.", "A reflectance is a flat surface's at normal incidence, and the colour is that of its mirror reflection in daylight. They and ε are means over polarisations. The film is free-standing and has that mean ε, and the sunlight is AM1.5G. The sphere is far smaller than the wavelength, and a value for a range is a mean over photon energy.", "The lowest plasmon is taken as the first energy at which ε₁ rises through zero with an ε₂ under 2, or under 5 if that zero is sharp. The strongest peak of energy loss can lie far higher. Over 8 eV ε₁ often grazes zero, so the plasmon can be many eV wide, and another zero could have counted. Its energy hasn't been tested against measurement."], "structure": {"cell": {"a": 4.583, "c": 10.668}, "sites": [["Sr", "2g", 0, 0.5, 0.2507], ["Pt", "1a", 0, 0, 0], ["Pt", "1b", 0.5, 0.5, 0], ["Pt", "2g", 0, 0.5, 0.6228], ["Ga", "1c", 0.5, 0.5, 0.5], ["Sn", "1d", 0, 0, 0.5], ["Sn", "2g", 0, 0.5, 0.8717]], "relaxed_in": "r²SCAN", "starting_structure": "a calculated one from the Alexandria database"}, "values": {"unscreened_plasma_energy_of_free_electrons_eV": 4.59, "least_unscreened_plasma_energy_over_polarisations_eV": 3.14, "polarisation_of_plasmon_and_onset": "across c", "lowest_plasmon_eV": 12.44, "interband_onset_eV": null, "reflectance_percent": {"450 nm": 49, "550 nm": 62, "633 nm": 64, "650 nm": 63}, "permittivity_at_633_nm": {"ε1": -8.6, "ε2": 14}, "interband_ε2": {"0.5 eV": 81, "0.75 eV": 50, "1 eV": 36, "1.25 eV": 25, "1.5 eV": 17, "2 eV": 14, "3 eV": 6.1, "5 eV": 6.3}, "plasmonic_quality_−ε1/ε2_at_633_nm": 0.59, "colour_CIELAB": {"L*": 83, "a*": -2, "b*": 11, "C*": 12}, "sunlight_absorbed_by_an_opaque_piece_percent": 34, "daylight_through_a_10_nm_film_percent": 36, "width_of_hyperbolic_range_eV": 0.0, "absorption_of_a_small_sphere_in_water_um2_per_um3": {"400 to 700 nm": 30, "700 to 1350 nm": 5.5}, "mean_interband_ε2_from_800_to_2500_nm": 37}, "ground_state": {"method": "r²SCAN", "program": "dft", "energy_above_hull_meV_per_atom": 26, "magnetic_order": "none"}, "notes_on_the_results": {"notes": ["The free electrons' plasma energy is 4.59 eV (5.2 across c and 3.1 along c). The plasmon is given for light polarised across c, where the crystal conducts best. That polarisation's ε₁ first rises through zero at 4.08 eV, but with an ε₂ of 4.9 that is too damped to count as a plasmon. With such a loss a zero counts only if its width is under a fifth of its energy, and this one's width is 2.56 eV. The lowest zero that is sharp, or has little loss, is the plasmon at 12.44 eV.", "Up to 8 eV, the mean ε₂ of the transitions between bands has a local peak of 6.6 at 5.6 eV. For light polarised across c, the ε₂ of the transitions between bands is already over 1 at 0.3 eV, the lowest energy that is looked at, so no onset is given. A clear window, in which it stays under 1 just above the plasmon, is looked for only where the plasmon lies under 5 eV.", "At 633 nm, by axis, ε is −5.9 + 16i across c and −14 + 11i along c. Depending on the polarisation, it reflects 59% across c and 75% along c, a contrast of 16 points.", "The absorption of a small sphere of it in water has no strong, clear peak between 0.5 and 5 eV. The sphere's plasmon needs ε₁ near −3.5 and a small ε₂.", "From 3.02 eV to 4.08 eV, ε₁ is negative for one polarisation and positive for another, and that is the widest of several such stretches. But to count as hyperbolic it has to be larger in size than ε₂ in both, and no such range is 0.05 eV wide. Within that stretch it comes nearest at 3.53 eV, where ε is −1.4 + 5.7i across c and 1.1 + 4.6i along c."]}, "run_times": {"this_property": ["r²SCAN single point with independent-particle optics (10 atoms, 256 k-points, 128-point k-mesh for the optics, 172 bands, k·p interpolation between the k-points): 2.5 min on 4 vCPUs (AMD EPYC)."]}}